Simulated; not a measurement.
{"formula": "RbPaSnS4", "space_group": "Imma", "property": "spin–orbit splittings at the band edges", "method": {"name": "r²SCAN with spin–orbit coupling", "program": "dft", "known_error": "In our tests on 11 semiconductors with no atom heavier than tellurium, r²SCAN's split-off energies were typically 5% under the measured ones (in Carrier and Wei, arXiv:cond-mat/0403409), while its gaps are usually too narrow, and its spin splittings have had only one test against measurement (Sakano et al., arXiv:1205.3005)."}, "notes": ["The bands, and so the gap, were made self-consistent with spin–orbit coupling, with no atom moved.", "The crystal has an inversion, which with time reversal keeps every level twofold, so no band's spins are split.", "Coordinates of k are in the reciprocal axes of the conventional cell.", "The remaining notes are on the crystal's structure and ground state.", "Few compounds of Pa have been made, so a missing competing phase is likelier than usual.", "With spin–orbit coupling a gap in r²SCAN+rVV10 is usually too narrow, so it needn't be nearer the real one than the gap without."], "caution": "The crystal's structure or ground state is in some doubt; see the notes after the results.", "structure": {"cell": {"a": 8.367, "b": 9.599, "c": 10.324}, "sites": [["Rb", "4e", 0, 0.25, 0.6923], ["Pa", "4c", 0.25, 0.25, 0.25], ["Sn", "4a", 0, 0, 0], ["S", "8h", 0, 0.0736, 0.2675], ["S", "8i", 0.2077, 0.25, 0.0031]], "relaxed_in": "r²SCAN+rVV10", "starting_structure": "a calculated one from the Alexandria database"}, "values": {"r²SCAN_gap_without_the_coupling_eV": 0.92, "r²SCAN_gap_with_the_coupling_eV": 0.66, "valence_top_at": "zone-boundary point k = (0, 0, 1)", "conduction_bottom_at": "Γ", "valence_spin_splitting_meV": 0, "valence_spin_splitting_coefficient_α_eV_Å": 0, "conduction_spin_splitting_meV": 0, "conduction_spin_splitting_coefficient_α_eV_Å": 0}, "ground_state": {"method": "r²SCAN+rVV10", "program": "dft", "energy_above_hull_meV_per_atom": 99, "magnetic_order": "none"}, "notes_on_the_results": {"notes": ["Without the coupling, neither edge is a threefold level that lies clear of the other bands, so no split-off energy is given.", "The remaining notes are on the crystal's structure and ground state.", "The crystal's relaxation moved far from the starting structure.", "At its size, the gap in r²SCAN+rVV10 is typically 20 to 40% too narrow, by our tests, and can be under half the real one."]}, "run_times": {"this_property": ["r²SCAN single point, 2 runs (14 atoms): 15 s (3×3×3 k-mesh) and 23 s (96 k-points) on 4 vCPUs (Intel Xeon).", "r²SCAN single point with band energies (14 atoms, 4×4×4 k-mesh, bands at 70 k-points): 6 s on 16 vCPUs (AMD EPYC).", "r²SCAN single point with band energies (14 atoms, 4×4×4 k-mesh, bands at 8 k-points): 24 s on 4 vCPUs (Intel Xeon).", "r²SCAN+SOC single point with band energies (14 atoms, 45 k-points, with a search for the band edges over many further k-points): 11 s on 16 vCPUs (AMD EPYC).", "Together these used 8.7 vCPU-minutes."]}}